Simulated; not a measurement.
{"formula": "Mn3CoP2", "space_group": "Pmc2_1", "property": "orbital make-up of the electronic states", "method": {"name": "r²SCAN, with Löwdin's projections of the states", "program": "our DFT code", "known_error": "In our tests on 61 crystals, our DFT code and VASP agreed within 0.05 eV on a centre and 1 point on a share nine times in ten, but another choice of orbitals often changes a share by 10 to 60% of itself, and typically moves a centre by 0.1 eV, or by 0.3 for an early metal's d and 0.7 for a metal's p."}, "notes": ["Our DFT code projects the states on free atoms' orbitals, made orthogonal by Löwdin's method, and our own script averages over energy, so counts and shares are approximate.", "A shell's centre is the mean energy of the middle 80% of its filled states, over all its element's atoms, and its marks are the means around their 10% and 90% points. Its count includes its share of the bonds, so a formally empty shell has one too.", "Energies are from the Fermi level, and states are counted down to −12 eV, or −17 for P 3p. A shell may have gaps between its marks, so its centre is a mean and needn't be a level. Weight in a distant band can pull a mark far out, and the centre too.", "Densities of states are of both spins, and are converged to about 5%, except beside narrow peaks and in dips. Those at the Fermi level are averaged over about 0.1 eV, so beside a steep edge they take in its tail.", "The rest of the states lies in shells that aren't named, such as most elements' outer s, or in no orbital, as between the atoms. Most metals' empty p shells aren't projected on, so their neighbours' counts and shares take in part of that weight.", "The remaining notes are on the crystal's structure and ground state.", "r²SCAN puts the magnetic metals Cr, Fe and Co too low in energy beside many of their compounds, so one that has been made can seem unstable, most of all where that element is among its competing phases.", "r²SCAN can give a metal moments that are too large, or that the real one lacks, and can choose the wrong order.", "r²SCAN's large moments on Mn made several metals' volumes over 5% too large in our tests."], "caution": "The crystal's structure or ground state is in some doubt; see the notes after the results.", "values": {"filled_shells": {"Mn 3d": {"electrons_per_atom": 5.8, "centre_eV": -2.7, "lower_mark_eV": -5.3, "upper_mark_eV": -0.8}, "Co 3d": {"electrons_per_atom": 8.0, "centre_eV": -2.32, "lower_mark_eV": -5.0, "upper_mark_eV": -0.9}, "P 3p": {"electrons_per_atom": 3.9, "centre_eV": -5.46, "lower_mark_eV": -7.4, "upper_mark_eV": -2.4}}, "states_at_the_fermi_level_per_eV_per_atom": 0.096, "mean_states_per_eV_per_atom_in_ranges_from_the_fermi_level": {"−1.5 to 0 eV": 0.86, "−0.3 to 0 eV": 0.32, "0 to 0.3 eV": 0.3, "0 to 1.5 eV": 0.61}, "shares_at_the_fermi_level_percent": {"Mn 3d": 58, "Co 3d": 22, "P 3p": 12, "the rest": 9}, "states_at_the_fermi_level_per_eV_per_atom_of_its_element": {"Mn 3d": 0.11, "Co 3d": 0.12, "P 3p": 0.033}}, "structure": {"cell": {"a": 3.566, "b": 6.653, "c": 5.965}, "sites": [["Mn", "2a", 0, 0.079, 0], ["Mn", "2a", 0, 0.3131, 0.3672], ["Mn", "2b", 0.5, 0.4225, 0.0433], ["Co", "2b", 0.5, 0.1826, 0.6715], ["P", "2a", 0, 0.374, 0.7374], ["P", "2b", 0.5, 0.1236, 0.3021]], "relaxed_in": "r²SCAN", "starting_structure": "a guess, made by putting other elements into another crystal's structure, and relaxing or resizing it with learned potentials"}, "ground_state": {"method": "r²SCAN", "program": "our DFT code", "energy_above_hull_meV_per_atom": 17, "magnetic_order": "antiferromagnetic", "kind_of_order_is_decided_in_this_method": false}, "notes_on_the_results": {"notes": ["Within 1.5 eV of the Fermi level the density of states, per eV and atom and averaged over about 0.1 eV, is highest (1.37) at −1.05 eV. Within 1.5 eV of the Fermi level it is lowest (0.096) at the Fermi level.", "The remaining notes are on the crystal's structure and ground state.", "The magnetic order is undecided, since the runs disagree on how the lowest states rank.", "Against the structure on which the magnetic orders were first compared, the lowest one's relaxation strains the crystal by up to 3.5% and shifts atoms by up to 0.09 Å.", "The ground state's bands, in r²SCAN, touch or overlap only slightly, and that functional can close a real gap."]}, "run_times": {"this_property": ["Our DFT code, r²SCAN single point with density of states (24 atoms, 180 k-points, 990-point k-mesh for the density of states, spin-polarised): 3.5 min on 16 vCPUs (AMD EPYC)."]}}